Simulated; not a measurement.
{"formula": "BaPt2Zn5", "space_group": "Immm", "property": "optical response and colour of a metal", "method": {"name": "r²SCAN", "program": "dft", "known_error": "In our tests on 21 metals, its reflectance near 633 nm missed the measured one by 4 percentage points in the median, but by 19 to 28 in copper, TiN and AuAl₂, and in an earlier test by 38 in VN."}, "notes": ["The spectrum is that of independent particles, without local fields or spin–orbit coupling. The free electrons' damping isn't calculated, but taken as 0.1 eV. The transitions between bands are smeared by 0.1 eV, and their lifetimes, which would smooth peaks and dips, are left out.", "A reflectance is a flat surface's at normal incidence, and the colour is that of its mirror reflection in daylight. They and ε are means over polarisations. The film is free-standing and has that mean ε, and the sunlight is AM1.5G. The sphere is far smaller than the wavelength, and a value for a range is a mean over photon energy.", "The lowest plasmon is taken as the first energy at which ε₁ rises through zero with an ε₂ under 2, or under 5 if that zero is sharp. The strongest peak of energy loss can lie far higher. Over 8 eV ε₁ often grazes zero, so the plasmon can be many eV wide, and another zero could have counted. Its energy hasn't been tested against measurement."], "values": {"unscreened_plasma_energy_of_free_electrons_eV": 4.72, "least_unscreened_plasma_energy_over_polarisations_eV": 3.67, "polarisation_of_plasmon_and_onset": "along a", "lowest_plasmon_eV": 10.94, "interband_onset_eV": null, "reflectance_percent": {"450 nm": 55, "550 nm": 69, "633 nm": 70, "650 nm": 69}, "permittivity_at_633_nm": {"ε1": -12, "ε2": 16}, "interband_ε2": {"0.5 eV": 54, "0.75 eV": 36, "1 eV": 30, "1.25 eV": 27, "1.5 eV": 23, "2 eV": 14, "3 eV": 5.7, "5 eV": 5.6}, "plasmonic_quality_−ε1/ε2_at_633_nm": 0.79, "colour_CIELAB": {"L*": 86, "a*": -4, "b*": 12, "C*": 12}, "sunlight_absorbed_by_an_opaque_piece_percent": 34, "daylight_through_a_10_nm_film_percent": 35, "width_of_hyperbolic_range_eV": 0.0, "absorption_of_a_small_sphere_in_water_um2_per_um3": {"400 to 700 nm": 30, "700 to 1350 nm": 4.9}, "mean_interband_ε2_from_800_to_2500_nm": 32}, "structure": {"cell": {"a": 4.334, "b": 7.407, "c": 10.425}, "sites": [["Ba", "2a", 0, 0, 0], ["Pt", "4j", 0.5, 0, 0.2671], ["Zn", "2d", 0.5, 0, 0.5], ["Zn", "8l", 0, 0.178, 0.3123]], "relaxed_in": "r²SCAN", "starting_structure": "a calculated one from the Alexandria database"}, "ground_state": {"method": "r²SCAN", "program": "dft", "energy_above_hull_meV_per_atom": 51, "magnetic_order": "none"}, "notes_on_the_results": {"notes": ["The free electrons' plasma energy is 4.72 eV (5.5 along a, 4.8 along b and 3.7 along c). The plasmon is given for light polarised along a, where the crystal conducts best. That polarisation's ε₁ first rises through zero at 6.79 eV, but with an ε₂ of 2.6 that is too damped to count as a plasmon. With such a loss a zero counts only if its width is under a fifth of its energy, and this one's width is 4.45 eV. The lowest zero that is sharp, or has little loss, is the plasmon at 10.94 eV.", "Up to 8 eV, the mean ε₂ of the transitions between bands has a local peak of 5.7 at 4.9 eV. For light polarised along a, the ε₂ of the transitions between bands is already over 1 at 0.3 eV, the lowest energy that is looked at, so no onset is given. A clear window, in which it stays under 1 just above the plasmon, is looked for only where the plasmon lies under 5 eV.", "At 633 nm, by axis, ε is −16 + 11i along a, −14 + 15i along b and −6.1 + 20i along c. Depending on the polarisation, it reflects 78% along a, 72% along b and 60% along c, a contrast of 17 points by the unrounded values.", "The absorption of a small sphere of it in water has no strong, clear peak between 0.5 and 5 eV, but rises to 77 μm² per μm³ by 5 eV. The sphere's plasmon needs ε₁ near −3.5 and a small ε₂.", "From 3.48 eV to 5.39 eV, ε₁ is negative for one polarisation and positive for another, and that is the widest of several such stretches. But to count as hyperbolic it has to be larger in size than ε₂ in both, and no such range is 0.05 eV wide. Within that stretch it comes nearest at 3.72 eV, where ε is −1.9 + 5.4i along a, −2.2 + 5.4i along b and 1.4 + 4.3i along c."]}, "run_times": {"this_property": ["r²SCAN single point with independent-particle optics (8 atoms, 360 k-points, 119 bands, k·p interpolation between the k-points): 3.4 min on 4 vCPUs (Intel Xeon)."]}}